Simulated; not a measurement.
{"formula": "Cs3TmAc2Se6", "space_group": "C2/m", "property": "band gap", "method": {"name": "HSE06, without phonons or spin–orbit coupling, but for the values that name the coupling", "program": "our DFT code", "known_error": "In our tests on six semiconductors with 4f electrons in the core, HSE06's gap was narrower than the measured one, mostly an edge of absorption, by 0.35 eV on average and by up to 0.6."}, "notes": ["HSE06's band edges were sought on its k-mesh, at points where the ground state's bands lie at or near their edges, and where its own levels pointed to a narrower gap. So a place that symmetry doesn't fix is usually taken from those bands, and is only rough.", "Real 4f levels can lie within the gap, and absorb light below it.", "Coordinates of k are in the reciprocal axes of the conventional cell.", "The remaining notes are on the crystal's structure and ground state.", "Tm is calculated as trivalent, with its 4f electrons held in the core, so their moment and levels are left out. Its PAW file is pslibrary's, regenerated with an added f projector that was set by agreement with VASP.", "Tm's empty 4f level may really lie below the conduction band, and narrow the gap.", "The ground state's values with spin–orbit coupling are our DFT code's without it, plus the changes that VASP finds in r²SCAN, since our DFT code can't add it with our PAW files that hold 4f electrons in the core."], "caution": "The crystal's structure or ground state is in some doubt; see the notes after the results.", "structure": {"cell": {"a": 7.707, "b": 13.343, "c": 8.725, "beta": 107.15}, "sites": [["Cs", "2a", 0, 0, 0], ["Cs", "4g", 0, 0.329, 0], ["Tm", "2d", 0, 0.5, 0.5], ["Ac", "4h", 0, 0.1663, 0.5], ["Se", "4i", 0.2549, 0, 0.6947], ["Se", "8j", 0.2193, 0.3448, 0.6925]], "relaxed_in": "r²SCAN+rVV10", "starting_structure": "a calculated one from the Alexandria database"}, "values": {"band_gap_eV": 3.0, "gap_type": "indirect", "valence_top_at": "Γ", "conduction_bottom_at": "zone-boundary point k = (0, 1, 0)", "least_direct_gap_eV": 3.22, "least_direct_gap_at": "near k = (0.52, 0.36, −0.47)", "band_gap_with_spin_orbit_eV": 2.83, "least_direct_gap_with_spin_orbit_eV": 3.09}, "ground_state": {"method": "r²SCAN+rVV10", "program": "our DFT code", "energy_above_hull_meV_per_atom": 19, "band_gap_eV": 2.51, "band_gap_with_spin_orbit_eV": 2.35, "magnetic_order_without_4f_moments": "none"}, "notes_on_the_results": {"notes": ["The gap with spin–orbit coupling is HSE06's, less the 0.17 eV that the coupling takes from the gap in VASP's r²SCAN on this structure. That is only an estimate, and may be too wide, since VASP's band edges weren't searched for. The least direct gap with it is estimated in the same way. The coupling can't be added in our DFT code, since our PAW files with 4f electrons in the core are only scalar-relativistic.", "The remaining notes are on the crystal's structure and ground state.", "The ground state's band edges weren't searched for again with spin–orbit coupling, so its gap with that may be too wide."]}, "run_times": {"this_property": ["Our DFT code, HSE06 single point with band energies (12 atoms, 3×3×3 k-mesh, bands at 7 k-points): 6.2 min on 32 vCPUs (Intel Xeon)."]}}